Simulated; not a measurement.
{"formula": "CuInSn4", "space_group": "C2/c", "property": "electric field gradients and quadrupole couplings", "method": {"name": "r²SCAN", "program": "dft", "known_error": "In our tests on 74 crystals, 83 quadrupole couplings of various elements lay typically 10% from the measured ones, and within 25% four times in five, though small ones can be far off."}, "notes": ["The gradients are for atoms at rest. Vzz is the tensor's principal value of largest size. A coupling is the size of eQVzz/h, for the isotope's tabulated quadrupole moment Q (Stone, IAEA, INDC(NDS)-0833, 2021). A site's number counts its element's sites in the structure's order.", "Spin–orbit coupling is left out, which can move the gradients at and beside In and Sn. In our tests it moved some heavy elements' by next to nothing, and Bi's in Bi₂Se₃ by over half.", "The remaining notes are on the crystal's structure and ground state.", "r²SCAN puts grey tin, the reference for Sn, about 0.1 eV per atom too far below white tin, the metal (against the real difference in Mehl et al., arXiv:2010.07168). So a metal's formation energy can be about 0.1 eV too high for each Sn atom, as our fit to measured intermetallics also finds, with a wide scatter. That changes its energy above the hull only where elemental Sn is a competing phase."], "caution": "Some of these results are doubtful; see the notes after them.", "structure": {"cell": {"a": 10.227, "b": 10.817, "c": 5.401, "beta": 94.17}, "sites": [["Cu", "4e", 0, 0.0083, 0.25], ["In", "4e", 0, 0.4399, 0.25], ["Sn", "8f", 0.0997, 0.2053, 0.5319], ["Sn", "8f", 0.2262, 0.0938, 0.0411]], "relaxed_in": "r²SCAN", "starting_structure": "a calculated one from the Alexandria database"}, "values": {"sites": {"Cu": {"Vzz_1e21_V_per_m2": -1.79, "asymmetry": 0.15, "Vzz_axis": "along c (towards a neighbouring Cu)", "isotope": "63Cu", "quadrupole_coupling_size_MHz": 9.53, "highest_NQR_line_MHz": 4.78}, "In": {"Vzz_1e21_V_per_m2": 6.21, "asymmetry": 0.89, "isotope": "115In", "quadrupole_coupling_size_MHz": 116, "highest_NQR_line_MHz": 18.0}, "Sn1": {"Vzz_1e21_V_per_m2": -6.36, "asymmetry": 0.51}, "Sn2": {"Vzz_1e21_V_per_m2": 4.97, "asymmetry": 0.96}}}, "ground_state": {"method": "r²SCAN", "program": "dft", "energy_above_hull_meV_per_atom": 164, "magnetic_order": "none"}, "notes_on_the_results": {"notes": ["At Cu, a coarser mesh of k-points changes the gradient by 6%.", "By Löwdin's projections, Cu's d orbitals hold 9.73 electrons, and dxy + dx²−y² − (dxz + dyz)/2 − dz² is −0.01, with z along the axis of Vzz. These counts move charge from anions to cations, so they compare only between sites with like neighbours, and to about 0.03 electron. A positive imbalance makes Vzz more positive, but uneven p orbitals, which aren't counted, often outweigh it.", "At In, Sn1 and Sn2, a coarser mesh of k-points may change the gradient by up to a quarter, or by 0.04 × 10²¹ V/m² where it is small.", "Where the asymmetry is near 1, Vzz's sign and axis say little."]}, "run_times": {"this_property": ["r²SCAN single point with electric field gradients, 2 runs (12 atoms): 10 s (300 k-points) and 52 s (686 k-points) on 16 vCPUs.", "r²SCAN single point (12 atoms, 324 k-points): 42 s on 16 vCPUs (Intel Xeon).", "Together these used 28 vCPU-minutes."]}}